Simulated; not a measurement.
{"formula": "Cs2Pt(IO3)6", "space_group": "R-3", "property": "spin–orbit splittings at the band edges", "method": {"name": "r²SCAN with spin–orbit coupling", "program": "dft", "known_error": "In our tests on 11 semiconductors with no atom heavier than tellurium, r²SCAN's split-off energies were typically 5% under the measured ones (in Carrier and Wei, arXiv:cond-mat/0403409), while its gaps are usually too narrow, and its spin splittings have had only one test against measurement (Sakano et al., arXiv:1205.3005)."}, "notes": ["The bands, and so the gap, were made self-consistent with spin–orbit coupling, with no atom moved.", "The crystal has an inversion, which with time reversal keeps every level twofold, so no band's spins are split.", "Coordinates of k are in the reciprocal axes of the conventional cell.", "The remaining notes are on the crystal's structure and ground state.", "In our tests on compounds of Rh, Ir, Pd, Pt or Au with oxygen or a halogen, the gap in r²SCAN was typically 30 to 50% narrower than HSE06's, which may itself be too wide.", "With spin–orbit coupling a gap in r²SCAN is usually too narrow, so it needn't be nearer the real one than the gap without."], "caution": "Some of these results are doubtful; see the notes after them.", "structure": {"cell": {"a": 11.678, "c": 11.729}, "sites": [["Cs", "6c", 0, 0, 0.3377], ["Pt", "3a", 0, 0, 0], ["I", "18f", 0.0278, 0.417, 0.7726], ["O", "18f", 0.0386, 0.5703, 0.3625], ["O", "18f", 0.0556, 0.5306, 0.1301], ["O", "18f", 0.0766, 0.9205, 0.1049]], "relaxed_in": "r²SCAN", "starting_structure": "a calculated one from the Materials Cloud three-dimensional crystals database, as copied in the data set Massive Atomic Diversity"}, "values": {"r²SCAN_gap_without_the_coupling_eV": 2.88, "r²SCAN_gap_with_the_coupling_eV": 2.68, "valence_top_at": "Γ", "conduction_bottom_at": "zone-boundary point k = (0, 1, 0.5)", "valence_spin_splitting_meV": 0, "valence_spin_splitting_coefficient_α_eV_Å": 0, "conduction_spin_splitting_meV": 0, "conduction_spin_splitting_coefficient_α_eV_Å": 0}, "ground_state": {"method": "r²SCAN", "program": "dft", "energy_above_hull_meV_per_atom": 0, "magnetic_order": "none"}, "notes_on_the_results": {"notes": ["Without the coupling, the valence edge at the zone-boundary point k = (0.5, 0, 0.5) has three levels within 199 meV. With it, the second pair of levels there lies 361 meV lower than the first, and the third 482 meV lower. The closest fit to one threefold level has a split-off energy of 398 meV, with the reverse of the coupling's sign in p orbitals. That doesn't count as a value, since without the coupling another level lies only 211 meV beyond them, and may be among those pairs.", "Without the coupling, the conduction edge isn't a threefold level that lies clear of the other bands, so it gets no split-off energy."]}, "run_times": {"this_property": ["r²SCAN+SOC single point with band energies (27 atoms, 3×3×3 k-mesh, with a search for the band edges over many further k-points): 20 s on 16 vCPUs (AMD EPYC)."]}}